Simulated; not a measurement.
{"formula": "C4H4KN3O5", "space_group": "P2_1/c", "property": "effective masses", "method": {"name": "r²SCAN+rVV10 without spin–orbit coupling or phonons, as the bare bands' conductivity masses, averaged over each edge's carriers at 300 K", "program": "The DFT code and BoltzTraP2 26.3.1"}, "notes": ["A carrier's mass is the harmonic mean over directions.", "The distance to the next band is the least at one k-point, among the states within 0.1 eV of the edge.", "Values are capped at 50 mₑ. A heavier mass is only rough, and the interpolation's noise can make it far too light.", "The remaining notes are on the crystal's structure and ground state.", "The gap in r²SCAN+rVV10 is typically 20 to 30% too narrow, by our tests."], "caution": "Some of these results are doubtful; see the notes after them.", "values": {"electron_mass_mₑ": 4.2, "electron_masses_by_direction_mₑ": {"at 2° from a": 1.9, "at 2° from the normal to the ab plane": 7.5, "along b": 20}, "electron_density_of_states_mass_mₑ": 5.8, "effective_density_of_conduction_states_at_300_K_per_cm3": 3.5e+20, "conduction_bottom_at": "Γ", "distance_to_the_next_conduction_band_eV": 0.0, "hole_mass_mₑ": 16, "hole_masses_by_direction_mₑ": {"at 21° from [101]": 8.8, "along b": 13, "at 20° from [10−1]": "over 50"}, "hole_density_of_states_mass_mₑ": 18, "effective_density_of_valence_states_at_300_K_per_cm3": 1.8e+21, "valence_top_at": "Γ", "distance_to_the_next_valence_band_eV": 0.0}, "structure": {"cell": {"a": 6.448, "b": 17.311, "c": 6.489, "beta": 94.77}, "sites": [["K", "4e", 0.1827, 0.0723, 0.1739], ["C", "4e", 0.028, 0.734, 0.6993], ["C", "4e", 0.2387, 0.7492, 0.2991], ["C", "4e", 0.3965, 0.7004, 0.8707], ["C", "4e", 0.416, 0.6154, 0.8799], ["O", "4e", 0.0207, 0.1636, 0.8315], ["O", "4e", 0.0869, 0.21, 0.3521], ["O", "4e", 0.2154, 0.5135, 0.3166], ["O", "4e", 0.2543, 0.5763, 0.8066], ["O", "4e", 0.4216, 0.086, 0.5463], ["N", "4e", 0.3118, 0.6763, 0.3301], ["N", "4e", 0.4455, 0.2464, 0.5596], ["N", "4e", 0.4974, 0.1797, 0.0837], ["H", "4e", 0.1286, 0.6144, 0.7463], ["H", "4e", 0.283, 0.0144, 0.7106], ["H", "4e", 0.2562, 0.5675, 0.3049], ["H", "4e", 0.298, 0.2311, 0.4836]], "relaxed_in": "r²SCAN+rVV10", "starting_structure": "a measured one from the Crystallography Open Database"}, "ground_state": {"method": "r²SCAN+rVV10", "program": "dft", "energy_above_hull_meV_per_atom": 163, "magnetic_order": "none"}, "notes_on_the_results": {"notes": ["Holes, whose edge lies at Γ: 8.80 mₑ at 21° from [101], 13.2 along b and 320 at 20° from [10−1], with a harmonic mean of 15.6. Their density-of-states mass, with all bands and valleys, is 17.5 mₑ. At the edge's own wavevector, the next band lies 0.05 eV lower. Among the states within 0.1 eV of the edge, that vertical distance falls to zero."], "on_the_method": {"known_error": "We have no test on bands as narrow as its electrons' and holes', whose masses depend strongly on the functional, and whose real carriers often hop as small polarons."}}, "run_times": {"this_property": ["r²SCAN+rVV10 single point with band energies, 6 runs (68 atoms, 16 k-points): from 15 s (bands at 1 k-point) to 2.9 min (bands at 320 k-points) on 16 vCPUs (AMD EPYC), summing to 7.0 min.", "BoltzTraP2, band interpolation and Boltzmann transport (68 atoms, 18 bands, 289 irreducible k-points): 6 s on 4 vCPUs (AMD EPYC).", "Together these used 1.9 vCPU-hours."]}}